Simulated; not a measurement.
{"step": "Rh(PF3)3* → Rh(PF3)2* + PF3*", "face": "RhAl(110)", "about": "Part of a network of reactions for the thermal atomic layer deposition of RhAl on itself. The slab was cut from the crystal at rev-vdW-DF2's lattice (a = 2.990 Å), and is 6.4 Å thick, with its lowest 50% of atoms held and Al and Rh outermost. In rev-vdW-DF2 it had the lowest surface energy of 8 endings of 5 low-index faces that aren't polar, each in its smallest cell, at chemical potentials midway between those of the film's equilibria with its two neighbouring solids. In rev-vdW-DF2's tests of this slab with Cl, CO and an adatom, a finer k-mesh than the energies' moved an energy of adsorption by up to 0.04 eV (2.3%), a wider cell (where the site was the same) by 0.009 eV (0.5%), and more held layers by 0.06 eV (3.7%), where the percentages are of those energies' mean size.", "method": "Plane-wave PAW DFT in our DFT code. rev-vdW-DF2 made the structures and vibrations, from starts that learned potentials proposed, and r²SCAN+rVV10, optB88-vdW and RPBE are single points on those structures. optB88-vdW is close kin to rev-vdW-DF2, so their agreement shows little, and RPBE has no dispersion, so it binds large fragments too weakly. A star marks what is adsorbed. Each fragment is alone in its cell on a clean face, where a film that grows is crowded and rough. Energies are electronic, with no zero-point energy unless they say so. The slab is Al56Rh56, with its lowest 56 atoms held, in a cell of 1.77 nm² by 25 Å, with a dipole correction. Its k-mesh is 2×2 shifted for structures and 2×2 shifted for energies, which are extrapolated from a Gaussian smearing of 0.2 eV. Each energy had a search for lower electronic states. rev-vdW-DF2's also tested for a magnet, and the other methods have spin only where it found one. Wavenumbers are with the slab held still, so by the reduced mass the stretch of a bond to one of its atoms is too low, by up to about half where that atom is much the lighter. Reactants and products are each at their lowest found, and apart, from runs that aren't among those timed here. Atoms count as bonded within 1.22 times the sum of their covalent radii plus 0.1 Å, and hollows of different stacking aren't told apart.", "search": "The learned potential PET-MAD began 18 scans and 40 guesses with the bonds half made, and refined the lowest, which it also tried at 24 other places. Another learned potential climbed from 32 copies of the lowest tops. DFT tried 3 of the lowest paths, and a lower one may exist. Moves between sites and conformers are taken to be faster than the step. One calculator jumped between all these structures, which is the likely cause of any warning on its trajectory's energy.", "known_errors": ["Against 15 barriers of small molecules on Ru, Rh, Ir and NiAl, derived from measurements (three are those of functionals that match molecular beams, one of them RPBE), the mean absolute error was 0.41 eV (46% of the mean size) in rev-vdW-DF2, 0.50 (55%) in r²SCAN+rVV10, 0.35 (39%) in optB88-vdW and 0.16 (18%) in RPBE. On average rev-vdW-DF2 put the 7 from the gas 0.56 eV (77%) too low, the 5 splittings on the surface 0.29 eV (31%) too low and the 3 recombinations 0.28 eV (22%) too high. In rev-vdW-DF2, 29 differences between them of over 0.2 eV (0.87 on average) were 58% off, and 86% had the right sign. So rev-vdW-DF2 missed our pass mark (0.2 eV and 25%, with differences under 50% off and 85% right in sign). RPBE met it. Trends between faces are barely tested. No measured case had a halogen, a precursor or a large ligand, or was on Mo or a silicide.", "In all 26 whole reactions that were checked against tabulated enthalpies (of metal halides, carbonyls and RuO₄), all four methods put the way from the gaseous precursor to the film too far uphill, by a mean 1.6 to 1.9 eV a molecule (47% to 57% of the mean size). Their spread doesn't show this error, and how it's shared among the steps is unknown.", "A random 162 steps were searched again on PET-MAD alone, about three times as hard and from another seed. In rev-vdW-DF2 its top was over 0.1 eV lower (about 14% of a typical barrier) in 24, and that much higher in 11. Only 10 of the lower ones were converged saddles that lead to the products, and those were at most 0.5 eV lower.", "As a test of the program alone, VASP made r²SCAN+rVV10 single points on the same structures for 1099 steps of smaller fragments without spin. Its barriers differed from our DFT code's by a mean 0.004 eV (0.6% of their mean size), and by at most 0.03."], "outcome": "The top is a saddle that was converged on DFT's forces, with a negative curvature along its mode. DFT relaxations from its two sides gave the structures before and after it. Those could stop at 0.05 eV/Å, so either may be a shelf and no true minimum.", "top_above_the_reactants_eV": {"rev-vdW-DF2": 0.57, "r²SCAN+rVV10": 0.67, "optB88-vdW": 0.57, "RPBE": 0.62, "range": "0.10 eV, 16% of their mean size (0.10 eV without RPBE)"}, "reaction_energy_eV": {"rev-vdW-DF2": -0.77, "r²SCAN+rVV10": -0.8, "optB88-vdW": -0.73, "RPBE": -0.85, "range": "0.12 eV, 15% of their mean size (0.07 eV without RPBE)", "signs": "agree"}, "rates": {"about": "By transition-state theory, at kT/h over the highest in free energy of the top and the two sides, with no tunnelling, diffusion or count of equivalent paths. Where two fragments meet, a constant is per site, and is to be multiplied by both coverages. The adsorbate's atoms vibrate harmonically on a rigid slab, with imaginary modes and those under 50 cm⁻¹ raised to that, which understates the entropy of what is loosely bound.", "°C": [200, 300, 400], "forward": {"rev-vdW-DF2_zero_point_change_to_the_top_eV": -0.02, "rev-vdW-DF2_prefactor_over_the_top_at_300_°C_per_s": "1.7e+12", "log10_rate_constant_per_s": {"rev-vdW-DF2": [6.3, 7.4, 8.1], "r²SCAN+rVV10": [5.3, 6.5, 7.4], "optB88-vdW": [6.3, 7.3, 8.1], "RPBE": [5.8, 7.0, 7.8], "range": [1.0, 0.9, 0.7], "range_without_RPBE": [1.0, 0.9, 0.7]}}, "backward": {"rev-vdW-DF2_zero_point_change_to_the_top_eV": -0.02, "rev-vdW-DF2_prefactor_over_the_top_at_300_°C_per_s": "1.7e+12", "log10_rate_constant_per_s": {"rev-vdW-DF2": [-1.8, 0.7, 2.4], "r²SCAN+rVV10": [-3.2, -0.5, 1.4], "optB88-vdW": [-1.4, 1.0, 2.7], "RPBE": [-3.1, -0.4, 1.5], "range": [1.8, 1.5, 1.3], "range_without_RPBE": [1.8, 1.5, 1.3]}}}, "in_rev-vdW-DF2": {"apart": {"Rh(PF3)3*": "Rh to 2 Al and 2 Rh", "Rh(PF3)2*": "Rh to 2 Al and 2 Rh", "PF3*": "P to 1 Rh"}, "along_the_path": {"before": {"eV_against_the_top_on_the_structures_mesh": -0.56, "parting_Rh1–P11_Å": 2.24, "bonded": "Rh to 2 Al and 2 Rh"}, "top": {"eV_against_the_top_on_the_structures_mesh": 0.0, "parting_Rh1–P11_Å": 2.35, "bonded": "Rh to 2 Al and 2 Rh; P to 1 Rh"}, "after": {"eV_against_the_top_on_the_structures_mesh": -1.18, "parting_Rh1–P11_Å": 3.99, "bonded": "Rh to 2 Al and 2 Rh; P to 1 Rh"}}, "at_the_top": {"bonds_to_the_slab_Å": {"Rh1–Al(s)": [2.44, 3.06], "Rh1–Rh(s)": [2.72, 3.11], "P11–Rh(s)": [2.5]}, "own_bonds_Å": {"Rh1–P3": 2.21, "F2–P3": 1.58, "P3–F4": 1.59, "P3–F5": 1.59, "Rh1–P7": 2.22, "F6–P7": 1.59, "P7–F8": 1.58, "P7–F9": 1.58, "Rh1–P11": 2.35, "F10–P11": 1.62, "P11–F12": 1.61, "P11–F13": 1.62}, "bader_charge_e": -0.76, "bader_charges_e": {"Rh1": -0.57, "F2": -0.78, "P3": 2.4, "F4": -0.81, "F5": -0.81, "F6": -0.81, "P7": 2.41, "F8": -0.78, "F9": -0.81, "F10": -0.79, "P11": 2.23, "F12": -0.82, "F13": -0.81}, "work_function_eV": {"clean": 5.02, "with_it": 5.44}, "d_band_centre_of_the_bonded_atoms_when_clean_eV": -1.62, "largest_move_of_a_slab_atom_Å": 0.24, "wavenumbers_cm-1": "38i 20 25 31 35 39 56 62 66 73 93 123 166 167 171 174 195 197 225 256 281 302 331 344 351 360 389 475 478 492 680 717 746 779 797 803 807 811 850", "structure_Å": "Rh1 0.00 0.00 1.96; F2 1.68 0.15 4.70; P3 1.87 0.09 3.14; F4 2.86 1.33 3.02; F5 2.97 -1.05 3.13; F6 -3.00 0.75 3.18; P7 -1.45 1.06 3.26; F8 -1.30 0.93 4.83; F9 -1.54 2.64 3.20; F10 -0.71 -1.87 4.09; P11 -0.59 -2.21 2.51; F12 0.67 -3.18 2.74; F13 -1.78 -3.29 2.70; Al(s) 1.42 1.92 0.05; Al(s) -1.09 0.30 -0.20; Rh(s) 1.55 -0.68 -0.17; Rh(s) -0.92 -2.26 0.03"}}, "notes": ["Whatever has over nine atoms other than H is in a wider cell than the rest. Each energy is taken against its own cell's clean slab."], "run_times": ["a search for a fragment's poses with the learned potential PET-MAD (125 atoms): 857 s on 16 vCPUs (AMD EPYC).", "a search for a step's saddles with the learned potential PET-MAD (125 atoms): 2,119 s on 16 vCPUs (AMD EPYC).", "rev-vdW-DF2 search for a saddle and its ends in our DFT code, with the learned potential PET-MAD choosing the steps (125 atoms): 2,776 s on 16 vCPUs (AMD EPYC).", "rev-vdW-DF2 relaxation of a slab in our DFT code (112 atoms): 67 s on 16 vCPUs (AMD EPYC).", "rev-vdW-DF2 single point on a slab in our DFT code, with a search for lower electronic states, 3 runs (112 to 125 atoms): 44 to 496 s each on 16 vCPUs (AMD EPYC, Intel Xeon).", "r²SCAN+rVV10 single point on a slab in our DFT code, with a search for lower electronic states, 2 runs (112 to 125 atoms): 152 to 207 s each on 16 vCPUs (AMD EPYC).", "optB88-vdW single point on a slab in our DFT code, with a search for lower electronic states, 2 runs (112 to 125 atoms): 45 to 58 s each on 16 vCPUs (AMD EPYC).", "RPBE single point on a slab in our DFT code, with a search for lower electronic states, 2 runs (112 to 125 atoms): 37 to 45 s each on 16 vCPUs (AMD EPYC).", "searches for saddles and their ends with a learned potential, and not DFT (125 atoms): 10 s on one shared H100.", "rev-vdW-DF2 force constants of an adsorbate by finite differences in our DFT code, 3 runs (125 atoms): 547 to 1,710 s each on 16 vCPUs (AMD EPYC, Intel Xeon)."]}